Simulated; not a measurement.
{"property": "hyperfine couplings of a paramagnetic defect, as ESR and ENDOR would see them", "host": "α-quartz SiO₂", "formula": "SiO2", "defect": "Sn on a site of Si next to an interstitial O", "symbol": "Sn_Si–O_i", "charge": 1, "spin_S": "1/2", "method": "Every coupling is calculated by DFT, and not measured, in the plane-wave PAW program VASP 6.6.1 (a patched build), with the tensors as in Szász, Hornos, Marsman and Gali (Phys. Rev. B 88, 075202). Each is under its method's name: the screened hybrid HSE06; DD-PBE0, an unscreened hybrid with a share of 1/ε∞ = 0.417 of exact exchange (with ε∞ from r²SCAN in our DFT code); the meta-GGA r²SCAN; or the GGA PBEsol. With less exact exchange a trapped carrier tends to spread further. The cell has 144 sites, on r²SCAN's lattice from our DFT code, with the Γ point alone, a cutoff of 400 eV and the PAW files O, Si_GW and Sn_d_GW. The starting structure and the spin came from an earlier search over sites, shapes and spins, in r²SCAN and HSE06 in our DFT code. HSE06 relaxed it at that spin, aiming at forces under 0.05 eV/Å. Each method was then made self-consistent at that one structure and spin, from HSE06's orbitals. The contact term includes VASP's perturbative term for the core's polarisation at O, which VASP finds with a GGA's potential in every method. It leaves out the frozen core's polarisation at Si and Sn. The calculation is scalar-relativistic, with no spin–orbit coupling, and so has no g shift and no orbital term. It has no vibrations either. Nuclear spins, moments and abundances are from EasySpin's table, after Stone (IAEA INDC(NDS)-0658 and 0650).", "lab_check": "For nuclei other than transition-metal guests' own, the method passed its check against 73 measured couplings of 45 centres: HSE06's median error in a coupling's size was 7%, with 65 within 30%. DD-PBE0's was 7%, r²SCAN's 10% and PBEsol's 19%. HSE06's median error in 16 measured quadrupole couplings' sizes was 8%, and 58 of 71 centres had the point group of their source's model. Signs weren't checked, and many of the measured values were read from abstracts or from others' tables. Another 8 measured centres have no finished calculation.", "known_error": "In tests in HSE06 on a few centres, the largest coupling of the atom with the most spin changed by up to 7% in a cell twice as large (5 centres, in SiC, AlN, Si₃N₄ and HfO₂), by up to 3% with a higher cutoff and finer grids (9 centres), and by under 1% when relaxed further (10). In the first two of those tests, weaker couplings changed by up to 11% and 6%. All of those were at the Γ point. For five more centres in smaller cells of InGaZnO₄, In₂O₃ and ZnO, three of them at a mean-value point, the higher cutoff and finer grids changed none by over 4%. In narrower gaps the spin reaches further, and the errors are larger: for Se⁺ in Si, in PBEsol, 512 sites on a mesh changed the nearest Si's coupling by about 20%, and a weaker one by over a factor of two. Each PAW file was tested on a few small radicals or free ions, against all-electron X2C in PySCF in the same functional, with the coupling's operator by our own code. Each isotope below has VASP's error in a for the worst test with s-like spin, and for the worst with pure p or d spin, whose a comes from polarisation alone, where there was such a test. Those errors are percentages of the all-electron HSE06 value, and a positive one lies on the side away from zero. With p or d spin, much of r²SCAN's and PBEsol's difference from HSE06 in a is this error in the core's treatment, so b and the atoms' spins compare the functionals more fairly. The field gradients weren't tested in that way. Quadrupole couplings of B, Zn, Ga, Ge and In may be somewhat off. Searching 61 defects again, with three times the random moves, found a lower state at 7 of their 183 stable charges (4%).", "definitions": "Couplings are for H = S·A·I, with the state's whole spin S, and include the sign of the isotope's magnetic moment. The isotropic part a is the contact term. The axial part b is half of the dipolar principal value of largest size, so an axial tensor has a + 2b along its axis and a − b across it. At g = 2, 28.0 MHz splits a line by 1 mT. Vzz is the electric field gradient's principal value of largest size, and η is |Vxx − Vyy|/|Vzz|. In the methods other than HSE06, b and Vzz are from the principal values whose axes lie nearest to HSE06's. An atom's spin is the net spin, in electrons, of all the space that is nearer to it than to any other atom, so a vacancy's is shared among its neighbours. The parts by angular momentum are those within its PAW sphere, which misses much of a diffuse orbital and can take in some of a neighbour's. Places are in Å from the defect's middle. They and the axes are in the Cartesian frame of the primitive cell below. A small v is a vacancy.", "structure_in_HSE06": {"in_words": "One Sn lies between the sites, with 5 O at 1.88 to 2.24 Å. One O lies 0.94 Å from a 2-fold site of O, with 1 O at 1.32 Å and 1 Sn at 2.20 Å. A 4-fold site of Si is empty, 1.19 Å from the Sn and 1.18 Å from the O. Those two atoms are 2.20 Å apart. A host's atom between the sites, with an empty site beside it, has sometimes just swung aside, with its bonds whole.", "atoms_as_element_x_y_z_spin": ["Sn -0.20 0.80 0.75 0.00", "O 0.44 -0.63 -0.80 0.58", "O -0.35 -1.62 -1.18 0.40", "O -1.28 -0.60 1.47 0.00", "O -0.71 1.88 -0.70 0.00", "O 1.65 0.64 1.06 0.01", "O -0.82 2.31 2.27 0.00"]}, "spin_on_all_atoms_by_element": {"HSE06": {"O": 1.0, "Si": 0.0, "Sn": 0.0}, "DD-PBE0": {"O": 1.0, "Si": 0.0, "Sn": 0.0}, "r²SCAN": {"O": 1.0, "Si": 0.0, "Sn": 0.0}, "PBEsol": {"O": 1.0, "Si": 0.0, "Sn": 0.0}}, "isotopes": {"¹⁷O": {"I": "5/2", "γ/2π_MHz/T": -5.774, "Q_barn": -0.0256, "natural_abundance_percent": 0.038, "tests_on_radicals": {"with s-like spin": {"all_electron_a_in_HSE06_MHz": -275, "VASP's_error_percent": {"HSE06": 3, "r²SCAN": 15, "PBEsol": 6}}, "with pure p spin": {"all_electron_a_in_HSE06_MHz": -58.8, "VASP's_error_percent": {"HSE06": 5, "r²SCAN": 69, "PBEsol": 19}}, "VASP's_error_in_b_in_HSE06_percent": 2}}, "¹¹⁹Sn": {"I": "1/2", "γ/2π_MHz/T": -15.966, "natural_abundance_percent": 8.59, "tests_on_radicals": {"with s-like spin": {"all_electron_a_in_HSE06_MHz": -4108, "VASP's_error_percent": {"HSE06": -2, "r²SCAN": -3, "PBEsol": 4}}, "with pure p spin": {"all_electron_a_in_HSE06_MHz": -1134, "VASP's_error_percent": {"HSE06": -9, "r²SCAN": -22, "PBEsol": 8}}, "VASP's_error_in_b_in_HSE06_percent": 0}}, "²⁹Si": {"I": "1/2", "γ/2π_MHz/T": -8.465, "natural_abundance_percent": 4.6832, "tests_on_radicals": {"with s-like spin": {"all_electron_a_in_HSE06_MHz": -416, "VASP's_error_percent": {"HSE06": 1, "r²SCAN": -5, "PBEsol": 2}}, "with pure p spin": {"all_electron_a_in_HSE06_MHz": -145, "VASP's_error_percent": {"HSE06": 3, "r²SCAN": -15, "PBEsol": 8}}, "VASP's_error_in_b_in_HSE06_percent": -1}}}, "about_the_shells": "No symmetry was imposed on the runs. The approximate point group has those of the crystal's operations that keep the nearby atoms within 0.07 Å (0.2 Å in a flexible network, if its bonds match), and the main spins and their couplings within 15%, in HSE06 or on a mesh if one was run. Spins and tensors are averaged over it, since the supercell and its k-point often have less symmetry than the defect. Where they split like nuclei by more than that, the group found is too low. A shell is the nuclei of one element that lie about as far from the defect's middle and whose principal values match within about 5% of the largest, by symmetry or by chance. Its values are their mean, and its place, neighbours and axis are those of one of them. Only the defect's own atoms, those with the most spin and the most strongly coupled are given, and none that lies nearly as close to the defect's image in the next cell. The values are for one frozen structure, whose spin can be gathered on fewer atoms than ESR finds. A real centre that hops or tunnels between like distortions shows their average, and one on another of the host's sites may differ.", "approximate_point_group": "C1", "shells": [{"nucleus": "¹⁷O", "count": 1, "role": "the defect's own and the one with the most spin in HSE06", "place_Å": "0.44 -0.63 -0.80", "neighbours": "1 O at 1.32 Å and 1 Sn at 2.20 Å", "spin_on_each_atom": {"HSE06": 0.578, "DD-PBE0": 0.606, "r²SCAN": 0.558, "PBEsol": 0.528}, "spin_in_its_sphere_in_HSE06": {"s": 0.01, "p": 0.483}, "isotropic_a_MHz": {"HSE06": -47.8, "DD-PBE0": -66.4, "r²SCAN": -74.1, "PBEsol": -20.7}, "core's_part_of_a_in_HSE06_MHz": 83.9, "axial_b_MHz": {"HSE06": -101, "DD-PBE0": -106, "r²SCAN": -98.1, "PBEsol": -89.7}, "principal_values_in_HSE06_MHz": [-250, 55.1, 51.2], "axis_of_b_in_HSE06": "0.23 -0.52 0.82", "quadrupole_coupling_eQVzz/h_MHz": {"HSE06": 15.0, "DD-PBE0": 15.6, "r²SCAN": 14.7, "PBEsol": 13.6}, "η_in_HSE06": 0.84}, {"nucleus": "¹¹⁹Sn", "count": 1, "role": "the defect's own", "place_Å": "-0.20 0.80 0.75", "from_the_nearest_atom_with_the_most_spin_Å": 2.2, "neighbours": "5 O at 1.88 to 2.24 Å", "spin_on_each_atom": {"HSE06": -0.002, "DD-PBE0": -0.003, "r²SCAN": -0.003, "PBEsol": -0.003}, "spin_in_its_sphere_in_HSE06": {"s": -0.001, "p": -0.003, "d": -0.001, "f": 0.001}, "isotropic_a_MHz": {"HSE06": 54.7, "DD-PBE0": 47.3, "r²SCAN": 77.7, "PBEsol": 85.2}, "axial_b_MHz": {"HSE06": 2.52, "DD-PBE0": 3.0, "r²SCAN": 3.18, "PBEsol": 2.46}, "principal_values_in_HSE06_MHz": [59.8, 53.8, 50.6], "axis_of_b_in_HSE06": "-0.21 0.57 0.79"}, {"nucleus": "¹⁷O", "count": 1, "place_Å": "-0.35 -1.62 -1.18", "from_the_nearest_atom_with_the_most_spin_Å": 1.32, "neighbours": "1 O at 1.32 Å and 1 Si at 1.74 Å", "spin_on_each_atom": {"HSE06": 0.395, "DD-PBE0": 0.381, "r²SCAN": 0.397, "PBEsol": 0.396}, "spin_in_its_sphere_in_HSE06": {"s": 0.007, "p": 0.327}, "isotropic_a_MHz": {"HSE06": -36.2, "DD-PBE0": -49.7, "r²SCAN": -52.9, "PBEsol": -15.0}, "core's_part_of_a_in_HSE06_MHz": 58.7, "axial_b_MHz": {"HSE06": -72.7, "DD-PBE0": -72.1, "r²SCAN": -72.5, "PBEsol": -69.3}, "principal_values_in_HSE06_MHz": [-182, 38.4, 34.4], "axis_of_b_in_HSE06": "0.21 -0.48 0.85", "quadrupole_coupling_eQVzz/h_MHz": {"HSE06": -13.2, "DD-PBE0": -13.7, "r²SCAN": -13.2, "PBEsol": -12.5}, "η_in_HSE06": 0.53}, {"nucleus": "²⁹Si", "count": 1, "place_Å": "0.87 -2.65 -1.86", "from_the_nearest_atom_with_the_most_spin_Å": 2.32, "neighbours": "4 O at 1.58 to 1.74 Å", "spin_on_each_atom": {"HSE06": 0.001, "DD-PBE0": -0.001, "r²SCAN": 0.0, "PBEsol": 0.002}, "spin_in_its_sphere_in_HSE06": {"s": -0.001, "p": -0.002, "d": 0.001}, "isotropic_a_MHz": {"HSE06": 11.5, "DD-PBE0": 12.2, "r²SCAN": 13.9, "PBEsol": 11.5}, "axial_b_MHz": {"HSE06": -0.74, "DD-PBE0": -0.69, "r²SCAN": -0.67, "PBEsol": -0.73}, "principal_values_in_HSE06_MHz": [12.5, 11.9, 10.0], "axis_of_b_in_HSE06": "-0.40 0.64 0.66"}, {"nucleus": "²⁹Si", "count": 1, "place_Å": "2.23 -4.47 0.07", "from_the_nearest_atom_with_the_most_spin_Å": 4.33, "neighbours": "4 O at 1.60 to 1.62 Å", "spin_on_each_atom": {"HSE06": 0.0, "DD-PBE0": 0.0, "r²SCAN": 0.0, "PBEsol": 0.0}, "isotropic_a_MHz": {"HSE06": 0.76, "DD-PBE0": 0.82, "r²SCAN": 0.86, "PBEsol": 0.72}, "axial_b_MHz": {"HSE06": -0.18, "DD-PBE0": -0.18, "r²SCAN": -0.17, "PBEsol": -0.18}, "principal_values_in_HSE06_MHz": [0.98, 0.89, 0.4], "axis_of_b_in_HSE06": "-0.58 0.80 -0.16"}, {"nucleus": "²⁹Si", "count": 1, "place_Å": "2.45 -0.36 2.05", "from_the_nearest_atom_with_the_most_spin_Å": 3.5, "neighbours": "4 O at 1.60 to 1.62 Å", "spin_on_each_atom": {"HSE06": 0.0, "DD-PBE0": 0.0, "r²SCAN": 0.0, "PBEsol": 0.0}, "isotropic_a_MHz": {"HSE06": 0.61, "DD-PBE0": 0.53, "r²SCAN": 0.95, "PBEsol": 1.07}, "axial_b_MHz": {"HSE06": -0.3, "DD-PBE0": -0.3, "r²SCAN": -0.3, "PBEsol": -0.29}, "principal_values_in_HSE06_MHz": [0.92, 0.89, 0.01], "axis_of_b_in_HSE06": "0.60 0.15 0.78"}, {"nucleus": "²⁹Si", "count": 1, "place_Å": "-0.13 -4.93 -3.61", "from_the_nearest_atom_with_the_most_spin_Å": 5.17, "neighbours": "4 O at 1.59 to 1.62 Å", "spin_on_each_atom": {"HSE06": 0.0, "DD-PBE0": 0.0, "r²SCAN": 0.0, "PBEsol": 0.0}, "isotropic_a_MHz": {"HSE06": 0.43, "DD-PBE0": 0.43, "r²SCAN": 0.53, "PBEsol": 0.53}, "axial_b_MHz": {"HSE06": -0.14, "DD-PBE0": -0.13, "r²SCAN": -0.13, "PBEsol": -0.14}, "principal_values_in_HSE06_MHz": [0.58, 0.55, 0.16], "axis_of_b_in_HSE06": "-0.03 0.88 0.48"}, {"nucleus": "²⁹Si", "count": 1, "place_Å": "-1.83 2.07 -1.85", "from_the_nearest_atom_with_the_most_spin_Å": 3.67, "neighbours": "4 O at 1.61 to 1.62 Å", "spin_on_each_atom": {"HSE06": 0.0, "DD-PBE0": 0.0, "r²SCAN": 0.0, "PBEsol": 0.0}, "isotropic_a_MHz": {"HSE06": 0.27, "DD-PBE0": 0.21, "r²SCAN": 0.47, "PBEsol": 0.53}, "axial_b_MHz": {"HSE06": -0.27, "DD-PBE0": -0.27, "r²SCAN": -0.26, "PBEsol": -0.26}, "principal_values_in_HSE06_MHz": [0.55, 0.53, -0.26], "axis_of_b_in_HSE06": "-0.55 0.80 -0.23"}], "agreement_between_methods": {"about": "Each is against HSE06. The overlap is 1 − Σ|s − s′|/Σ(|s| + |s′|) over all atoms, and is 1 where their spins are the same. The counts and the mean are over the shells above that have a principal value of 5 MHz or more in HSE06, and the mean is of the changes' sizes, in the principal value whose axis lies nearest to that of HSE06's largest.", "DD-PBE0": {"overlap_of_the_atoms'_spins": 0.97, "shells_with_the_same_sign_of_a": "4 of 4", "same_strongest_shell": true, "mean_change_in_the_largest_principal_value_percent": 9}, "r²SCAN": {"overlap_of_the_atoms'_spins": 0.98, "shells_with_the_same_sign_of_a": "4 of 4", "same_strongest_shell": true, "mean_change_in_the_largest_principal_value_percent": 19}, "PBEsol": {"overlap_of_the_atoms'_spins": 0.95, "shells_with_the_same_sign_of_a": "4 of 4", "same_strongest_shell": true, "mean_change_in_the_largest_principal_value_percent": 22}}, "host_crystal": {"space_group": "P3_221", "primitive_cell_Å": ["4.9192 0.0000 0.0000", "-2.4596 4.2602 0.0000", "0.0000 0.0000 5.4160"], "supercell_matrix": [[-2, 1, 0], [-2, -3, 0], [2, 1, 2]], "nearest_image_Å": 13}, "run_times": ["a rough start in PBEsol or PBEsol+U, an HSE06 relaxation, and the couplings in HSE06 and then in the three other methods, in VASP (145 atoms): 5,901 s on 16 vCPUs (AMD EPYC)."]}